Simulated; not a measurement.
{"formula": "Ba2BiSbO6", "space_group": "R-3", "property": "point defect", "of": {"defect": "K on Ba's site"}, "method": {"name": "DD-RSH-CAM supercell at one k-point, with the atoms held where r²SCAN left them after a search in PBEsol, and corrected for its size", "program": "VASP 6.6.1, with our DFT code for the band gap and the permittivities, and pydefect 0.10.1 for the correction", "known_error": "Four deep acceptors' levels were 0.4 to 1.2 eV deeper than measured."}, "notes": ["Charges from +1 to −1 were calculated, in a supercell of 60 atoms whose images lie 10.4 Å apart. There, at one mean-value k-point, away from Γ, VASP relaxed eight defect structures with PBEsol, and then, with r²SCAN, the best at each charge that the defect held. A relaxation stops, often at its first step in the second functional, once it is predicted to gain under 4 meV more in the first or 8 meV in the second, and that gain is counted. One that runs out of steps may have up to 50 meV left. The size correction (after Kumagai and Oba) uses a static permittivity of 29 to 35 by axis.", "The remaining notes are on the crystal's structure and ground state.", "With spin–orbit coupling a gap in r²SCAN is usually too narrow, so it needn't be nearer the real one than the gap without."], "caution": "Some of these results are doubtful; see the notes after them.", "structure": {"cell": {"a": 6.08, "c": 14.73}, "sites": [["Ba", "6c", 0, 0, 0.251], ["Bi", "3a", 0, 0, 0], ["Sb", "3b", 0, 0, 0.5], ["O", "18f", 0.027, 0.4679, 0.2448]], "relaxed_in": "r²SCAN", "starting_structure": "a measured one from the Crystallography Open Database"}, "values": {"stable_charges": null, "transition_levels": null}, "ground_state": {"method": "r²SCAN", "program": "our DFT code", "energy_above_hull_meV_per_atom": 0, "magnetic_order": "none"}, "notes_on_the_results": {"notes": ["VASP then ran DD-RSH-CAM on two of the defect's structures and on the perfect cell, with the atoms held. Those are the states that were stable in r²SCAN or might become so, and the hybrid hasn't tested any other charge. The valence-band top is the perfect cell's highest level, moved by r²SCAN's step from its k-point to the true top, and the gap of 3.5 eV is DD-RSH-CAM's by our DFT code. These values leave out spin–orbit coupling, which narrows the ground state's gap by 0.27 eV. DD-RSH-CAM's share of exact exchange falls from 100% at short range to 20% at long range, which is the inverse of the crystal's electronic permittivity, and is half way between at 0.4 Å.", "Its levels in DD-RSH-CAM aren't settled, since at a charge of 0 a carrier has a wide orbital, which in so small a cell gains up to 0.4 eV too much by exchange with itself.", "Counting from the valence-band top, the study from r²SCAN's energies, in HSE06's gap of 2.9 eV, has (0/−1) shallow, about 0.011 eV from the valence-band top by a hydrogen-like model.", "These further numbers aren't settled. By DD-RSH-CAM's own states, at 0 and −1, (0/−1) lies 0.48 eV above the valence-band top. The energy of so spread a hole depends on the cell. At its one k-point, the perfect crystal's highest filled level lies 0.04 eV below the valence-band top, and the hole gains up to 0.37 eV by exchange with itself.", "The remaining notes are on the crystal's structure and ground state.", "Without spin–orbit coupling, a wide gap in r²SCAN of an oxide of Bi is typically within about 10% of the measured edge of absorption."]}, "run_times": {"this_property": ["Our DFT code, r²SCAN DFPT permittivity and Born charges with their ground state (10 atoms, 4×4×4 k-mesh, further k-points of its own for the field's response): 25 s on 16 vCPUs (AMD EPYC).", "Our DFT code, RPA@r²SCAN dielectric matrix at one q-point with its ground state (10 atoms, 4 k-points, 656 empty bands, 150 eV screening cutoff): 10 s on 16 vCPUs (AMD EPYC).", "Our DFT code, DD-RSH-CAM single point (10 atoms, 4×4×4 k-mesh): 32 s on 16 vCPUs (AMD EPYC).", "Our DFT code, DD-RSH-CAM's screened stand-in single point with band energies (10 atoms, 4×4×4 k-mesh, bands at 2 k-points): 50 s on 16 vCPUs (AMD EPYC).", "Our DFT code, r²SCAN single point (10 atoms, 4×4×4 k-mesh): 6 s on 4 vCPUs (AMD EPYC).", "Our DFT code, HSE06 single point with band energies (10 atoms, 4×4×4 k-mesh, bands at 2 k-points): 34 s on 16 vCPUs (AMD EPYC).", "Our DFT code, r²SCAN single point with band energies (10 atoms, 5×5×5 k-mesh, bands at 4 k-points): 9 s on 4 vCPUs (AMD EPYC).", "Our DFT code, r²SCAN DFPT Γ-point phonons, permittivity and Born charges with their ground state (10 atoms, 4×4×4 k-mesh, further k-points of its own for the field's response): 26 s on 16 vCPUs (AMD EPYC).", "pydefect, finite-size charge corrections, 11 runs: 2 s each on 4 vCPUs (AMD EPYC), summing to 22 s.", "Its runs, timed or not, include those on the perfect crystal, and the semilocal search for the defect's structures."]}}